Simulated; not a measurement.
{"formula": "Ni5Cu6", "space_group": "C2/m", "property": "magnetic moments under pressure", "method": {"name": "r²SCAN, from cells of slightly less and more volume with the shape and atoms relaxed, at 0 K", "program": "dft", "known_error": "In our tests of r²SCAN on three strongly magnetic metals, the net moment's fall with pressure was within 12% of the measured one in two of them, but three times too small in YFe₂, and in 29 crystals whose d ln m/d ln V was 1 or more, another meta-GGA found no magnetic order in half, and typically differed by a factor of two in the rest."}, "caution": "The crystal's structure or ground state is in some doubt; see the notes after the results.", "structure": {"cell": {"a": 12.727, "b": 3.521, "c": 5.571, "beta": 105.36}, "sites": [["Ni", "2a", 0, 0, 0], ["Ni", "4i", 0.2716, 0, 0.3701], ["Ni", "4i", 0.3631, 0, 0.8143], ["Cu", "4i", 0.0909, 0, 0.4527], ["Cu", "4i", 0.1824, 0, 0.9109], ["Cu", "4i", 0.4536, 0, 0.2689]], "relaxed_in": "r²SCAN", "starting_structure": "a calculated one from the Alexandria database"}, "values": {"log_moment_slope_with_log_volume": 3.46, "hydrostatic_bulk_modulus_GPa": 186}, "ground_state": {"method": "r²SCAN", "program": "dft", "energy_above_hull_meV_per_atom": 50, "magnetic_order": "ferromagnetic", "kind_of_order_is_decided_in_this_method": false}, "notes_on_the_results": {"notes": ["With 2% less and more volume (steps of 0.02 in ln V), and the shape and atoms relaxed, in the same magnetic order, the pressure changes by +3.92 and −3.53 GPa, which is a bulk modulus of 186 GPa. Each 1% of volume changes a by 0.34%, b by 0.32% and c by 0.35%, and the angles too.", "The integral of the spin density's size, which is 0.23 μB per atom, changes by −6.74% when squeezed and by +7.12% when stretched, so d ln m/d ln V is 3.46. The net moment changes by −0.119 and +0.127 μB per formula unit.", "The remaining notes are on the crystal's structure and ground state.", "The magnetic order is undecided, since the lowest states are too close to rank with confidence. DFT often gives a metal weak moments that the real one lacks, so this one's may not be real."]}, "run_times": {"this_property": ["r²SCAN relaxation in a fixed cell, 9 runs (11 atoms, 800 k-points, spin-polarised): from 30 s (1 step) to 3.5 min (3 steps) on 16 vCPUs, summing to 15 min."]}}